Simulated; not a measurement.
{"formula": "KNpB12", "space_group": "Fm-3m", "property": "optical response and colour of a metal", "method": {"name": "r²SCAN", "program": "dft", "known_error": "In our tests on 21 metals, its reflectance near 633 nm missed the measured one by 4 percentage points in the median, but by 19 to 28 in copper, TiN and AuAl₂, and in an earlier test by 38 in VN."}, "notes": ["The spectrum is that of independent particles, without local fields or spin–orbit coupling. The free electrons' damping isn't calculated, but taken as 0.1 eV. The transitions between bands are smeared by 0.1 eV, and their lifetimes, which would smooth peaks and dips, are left out.", "A reflectance is a flat surface's at normal incidence, and the colour is that of its mirror reflection in daylight. They and ε are means over polarisations. The film is free-standing and has that mean ε, and the sunlight is AM1.5G. The sphere is far smaller than the wavelength, and a value for a range is a mean over photon energy.", "The remaining notes are on the crystal's structure and ground state.", "A partly filled 5f shell has several states in r²SCAN, and a calculation can end in one that is up to 0.1 eV per atom above the lowest, with another gap and another ranking of the magnetic orders. In our tests, r²SCAN's volumes for metals with moments on uranium, plutonium or americium ran from 6% too small to 15% too large.", "The ground state's moments on neptunium are the spins alone, without the orbital moments that spin–orbit coupling brings. The real moments on neptunium, and their order, may be quite different, and in many such metals they vanish.", "DFT can miss strong correlation in the 5f bands of neptunium, so the real states at the Fermi level may be quite different.", "r²SCAN can give a metal moments that are too large, or that the real one lacks, and can choose the wrong order."], "caution": "Some of these results are doubtful; see the notes after them.", "values": {"unscreened_plasma_energy_of_free_electrons_eV": null, "lowest_plasmon_eV": null, "interband_onset_eV": null, "reflectance_percent": {"450 nm": 33, "550 nm": 32, "633 nm": 28, "650 nm": 28}, "permittivity_at_633_nm": {"ε1": 9.7, "ε2": 3.6}, "interband_ε2": {"0.5 eV": 4.1, "0.75 eV": 3.6, "1 eV": 3.4, "1.25 eV": 3.2, "1.5 eV": 3.9, "2 eV": 3.5, "3 eV": 7.7, "5 eV": 8.1}, "colour_CIELAB": {"L*": 63, "a*": -5, "b*": -2, "C*": 6}, "sunlight_absorbed_by_an_opaque_piece_percent": 69, "daylight_through_a_10_nm_film_percent": 53, "width_of_hyperbolic_range_eV": null, "absorption_of_a_small_sphere_in_water_um2_per_um3": {"400 to 700 nm": 7.5, "700 to 1350 nm": 2.7}, "mean_interband_ε2_from_800_to_2500_nm": 3.6}, "structure": {"cell": {"a": 8.322}, "sites": [["K", "4a", 0, 0, 0], ["Np", "4b", 0.5, 0.5, 0.5], ["B", "48g", 0.1011, 0.25, 0.25]], "relaxed_in": "r²SCAN", "starting_structure": "a calculated one from the Alexandria database"}, "ground_state": {"method": "r²SCAN", "program": "dft", "energy_above_hull_meV_per_atom": 0, "magnetic_order": "antiferromagnetic", "kind_of_order_is_decided_in_this_method": false}, "notes_on_the_results": {"notes": ["In this method it is a semimetal, whose few free carriers depend on how the Fermi level is smeared. Their plasma energy comes out about 0.8 eV (0.9 at 45° from b, 0.9 at 35° from a and 0.8 at 55° from c), which is too rough to count as a value, and the plasmon gets none either.", "Up to 8 eV, the mean ε₂ of the transitions between bands has local peaks of 5.1 at 1.7 eV, 8.2 at 2.6 eV and 9.0 at 4.6 eV. It is already over 1 at 0.3 eV, the lowest energy that is looked at, so no onset is given.", "Between 0.5 and 5 eV, a small sphere of it in water absorbs with its most prominent peak at 3.56 eV, where its cross-section for each volume is 19 μm² per μm³ and ε is 5.7 + 7.0i for the polarisation that absorbs most. By 5 eV that cross-section has risen further, to 34. The sphere's plasmon needs ε₁ near −3.5 and a small ε₂.", "These are the figures of the magnetic order that is given, and can change much with that order. The plasma energy and colour can be far off if the moments are false. Correlation, which makes the electrons of a narrow f band heavier, is left out, so the real plasma energies are probably lower. Its magnetic order, with its orbitals, has less symmetry than the structure, and so adds to any difference between polarisations. Domains, or warmth, would average that part out. r²SCAN misplaces the f levels of Np, so the transitions from or to them are unreliable.", "The order of its spins splits polarisations that the structure makes alike, so its contrast between polarisations and any hyperbolic range may owe something to that order, and aren't given as values.", "The remaining notes are on the crystal's structure and ground state.", "Its orders lie further apart than couplings of spins could put them, mostly by their fillings of the 5f orbitals, so the order is in doubt."]}, "run_times": {"this_property": ["r²SCAN single point with independent-particle optics (28 atoms, 338 k-points, 121 empty bands, k·p interpolation between the k-points, spin-polarised): 79 min on 16 vCPUs (Intel Xeon)."]}}